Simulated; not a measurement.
{"step": "RuF* → Ru* + F*", "covered_by": "O*, 12 in the cell, or 11.8 a nm²", "face": "Ru(0001)", "about": "Part of a network of reactions for the thermal atomic layer deposition of Ru on itself. The slab was cut from the crystal at rev-vdW-DF2's lattice (a = 2.711, c = 4.276 Å), and is 6.4 Å thick, with its lowest 50% of atoms held. In rev-vdW-DF2's tests of this slab with Cl, CO and an adatom, a finer k-mesh than the energies' moved an energy of adsorption by up to 0.01 eV (0.5%), a wider cell (where the site was the same) by 0.01 eV (0.6%), and more held layers by 0.07 eV (3.3%), where the percentages are of those energies' mean size.", "method": "Plane-wave PAW DFT in our DFT code. rev-vdW-DF2 made the structures and vibrations, from starts that learned potentials proposed, and r²SCAN+rVV10, optB88-vdW and RPBE are single points on those structures. optB88-vdW is close kin to rev-vdW-DF2, so their agreement shows little. RPBE has no dispersion, so it binds large fragments too weakly, to the slab and to each other. A star marks what is adsorbed. Energies are electronic, with no zero-point energy unless they say so. PET-MAD ran with D3 dispersion. The slab is Ru64, with its lowest 32 atoms held, in a cell of 1.02 nm² by 22.5 Å, with a dipole correction. Its k-mesh is 2×2 shifted for structures and 3×3 shifted for energies, which are extrapolated from a Gaussian smearing of 0.2 eV. Each energy had a search for lower electronic states. rev-vdW-DF2's also tested for a magnet, and the other methods have spin only where it found one. In a bond or a structure the slab's atoms are marked (s) and the layer's (l), and z is from the slab's highest atom under the layer alone. Atoms count as bonded within 1.22 times the sum of their covalent radii plus 0.1 Å, and hollows of different stacking aren't told apart. Wavenumbers are with the slab held still, so by the reduced mass the stretch of a bond to one of its atoms is too low, by up to about half where that atom is much the lighter. The layer is held still too, so the stretch of a heavy atom's bond to one of its light atoms can be several times too low. The layer's copies are spectators, and whatever the equation names is added to them. Every structure has that same count, which stay whole on the slab but are arranged anew, and its energy is taken against the layer alone, as its own search arranged it, which needn't be the lowest way. What is added can squeeze the spectators into the rest of a small cell, which can cost more than on a wide face at this coverage. Only a metal atom that is added, bare or in a complex, may bond to spectators, and not if one of its ligands is their like. Any other bond to one counts as another species, and so as another step. Whether such a layer would form, or last at a process's temperature, isn't tested here. Each reactant and product is at its lowest found, in a cell of its own with the whole layer.", "the_layer_alone_in_rev-vdW-DF2": {"copies_by_their_bonds": {"O to 3 Ru": 12}}, "search": "The learned potential PET-MAD began 18 scans and 40 guesses with the bonds half made, tried tops in 64 further arrangements of the spectators, and refined the lowest. DFT tried 2 of its lowest paths, and a lower one may exist. Moves between sites, of the spectators too, are taken to be faster than the step.", "known_errors": ["Against 15 barriers of small molecules on Ru, Rh, Ir and NiAl, derived from measurements (three are those of functionals that match molecular beams, one of them RPBE), the mean absolute error was 0.41 eV (46% of the mean size) in rev-vdW-DF2, 0.50 (55%) in r²SCAN+rVV10, 0.35 (39%) in optB88-vdW and 0.16 (18%) in RPBE. On average rev-vdW-DF2 put the 7 from the gas 0.56 eV (77%) too low, the 5 splittings on the surface 0.29 eV (31%) too low and the 3 recombinations 0.28 eV (22%) too high. In rev-vdW-DF2, 29 differences between them of over 0.2 eV (0.87 on average) were 58% off, and 86% had the right sign. So rev-vdW-DF2 missed our pass mark (0.2 eV and 25%, with differences under 50% off and 85% right in sign). RPBE met it. Trends between faces are barely tested. No measured case had a halogen, a precursor or a large ligand, or was on Mo or a silicide.", "In all 26 whole reactions that were checked against tabulated enthalpies (of metal halides, carbonyls and RuO₄), all four methods put the way from the gaseous precursor to the film too far uphill, by a mean 1.6 to 1.9 eV a molecule (47% to 57% of the mean size). Their spread doesn't show this error, and how it's shared among the steps is unknown.", "That check is of clean faces. Among spectators only two values were checked, water's binding among O on Ru and CO's barrier to burning among O on Rh (with 0.44 of a layer, against the measured 0.5), and the mean absolute error was 0.18 eV (20% of the mean size) in rev-vdW-DF2, 0.33 (37%) in r²SCAN+rVV10, 0.18 (21%) in optB88-vdW and 0.27 (30%) in RPBE. These are too few for a pass.", "A lower arrangement may exist. A fragment that is no step's reactant has seldom had such a start.", "Of 161 random states and tops on covered faces, a search twice as long from another seed found one lower by over 0.1 eV for 29 (18%), by 1.12 eV at most, and only a higher one for 25. It found one for 1 of the 2 that had none.", "In 14 random cases with no spin in the narrower cells, VASP's r²SCAN+rVV10 gave the saddles' heights over their two ends within 0.008 eV of this program's on average (1.0% of their mean size), and 0.04 eV at worst."], "outcome": "The top is a saddle that was converged on DFT's forces, with a negative curvature along its mode. DFT relaxations from its two sides gave the structures before and after it. Those could stop at 0.05 eV/Å, so either may be a shelf and no true minimum.", "top_above_the_reactants_eV": {"covered": {"rev-vdW-DF2": 0.96, "r²SCAN+rVV10": 1.12, "optB88-vdW": 0.93, "RPBE": 1.15, "range": "0.22 eV, 21% of their mean size (0.19 eV without RPBE)"}, "clean": {"r²SCAN+rVV10": 1.07, "optB88-vdW": 1.09, "RPBE": 1.28}}, "top_above_the_products_eV": {"covered": {"rev-vdW-DF2": -0.12, "r²SCAN+rVV10": 0.1, "optB88-vdW": -0.16, "RPBE": -0.19, "range": "0.29 eV, 204% of their mean size (0.26 eV without RPBE)"}, "clean": {"r²SCAN+rVV10": 0.42, "optB88-vdW": 0.4, "RPBE": 0.37}}, "reaction_energy_eV": {"covered": {"rev-vdW-DF2": 1.08, "r²SCAN+rVV10": 1.03, "optB88-vdW": 1.08, "RPBE": 1.33, "range": "0.30 eV, 27% of their mean size (0.05 eV without RPBE)", "signs": "agree"}, "clean": {"rev-vdW-DF2": 0.7, "r²SCAN+rVV10": 0.65, "optB88-vdW": 0.68, "RPBE": 0.92}}, "rise_of_the_top_from_the_clean_face_eV": {"r²SCAN+rVV10": 1.17, "optB88-vdW": 0.9, "RPBE": 0.84, "signs": "agree"}, "rates": {"about": "By transition-state theory, at kT/h over the highest in free energy of the top and the two sides, with no tunnelling, diffusion or count of equivalent paths. Where two fragments meet, a constant is per site, and is to be multiplied by both coverages. The adsorbate's atoms vibrate harmonically on a rigid slab, with imaginary modes and those under 50 cm⁻¹ raised to that, which understates the entropy of what is loosely bound. They leave out the layer's own vibrations and the entropy of its arrangements.", "°C": [200, 300, 400], "forward": {"rev-vdW-DF2_zero_point_change_to_the_top_eV": -0.01, "rev-vdW-DF2_prefactor_over_the_top_at_300_°C_per_s": "1.1e+12", "log10_rate_constant_per_s": {"rev-vdW-DF2": [1.2, 3.3, 4.7], "r²SCAN+rVV10": [0.2, 2.3, 3.7], "optB88-vdW": [1.1, 3.2, 4.7], "RPBE": [-1.5, 1.0, 2.8], "range": [2.7, 2.3, 1.9], "range_without_RPBE": [1.0, 1.0, 1.0]}}, "backward": {"rev-vdW-DF2_zero_point_change_to_the_top_eV": -0.01, "rev-vdW-DF2_prefactor_over_the_top_at_300_°C_per_s": "2.5e+12", "log10_rate_constant_per_s": {"rev-vdW-DF2": [13.0, 13.1, 13.1], "r²SCAN+rVV10": [11.5, 11.6, 11.8], "optB88-vdW": [13.0, 13.1, 13.1], "RPBE": [13.0, 13.1, 13.1], "range": [1.5, 1.5, 1.3], "range_without_RPBE": [1.5, 1.5, 1.3]}}}, "in_rev-vdW-DF2": {"apart": {"RuF*": "Ru to 3 Ru; Ru to a spectator's O", "Ru*": "Ru to 3 Ru; Ru to a spectator's O (×2)", "F*": "F to 1 Ru"}, "along_the_path": {"before": {"eV_against_the_top_on_the_structures_mesh": -0.94, "parting_Ru1–F2_Å": 1.85, "bonded": "Ru to 3 Ru; Ru to a spectator's O (×2)"}, "top": {"eV_against_the_top_on_the_structures_mesh": 0.0, "parting_Ru1–F2_Å": 2.17, "bonded": "Ru to 4 Ru; F to 1 Ru; Ru to a spectator's O (×2)"}, "after": {"eV_against_the_top_on_the_structures_mesh": -0.24, "parting_Ru1–F2_Å": 2.88, "bonded": "Ru to 3 Ru; F to 1 Ru; Ru to a spectator's O (×2)"}}, "at_the_top": {"bonds_to_the_slab_Å": {"Ru1–Ru(s)": [2.47, 2.47, 2.92, 3.13], "F2–Ru(s)": [2.12]}, "own_bonds_Å": {"Ru1–F2": 2.17}, "bader_charge_e": 0.56, "bader_charges_e": {"Ru1": 1.17, "F2": -0.61}, "work_function_eV": {"the_layer_alone": 6.48, "with_it": 6.32}, "wavenumbers_cm-1": "49i 145 187 208 340 355", "to_the_nearest_spectators_Å": ["Ru1–O(l) 1.81", "Ru1–O(l) 1.81", "F2–O(l) 3.22"], "structure_Å": "Ru1 0.00 0.00 1.95; F2 0.00 -2.17 2.01; Ru(s) -0.01 -2.37 -0.10; Ru(s) -1.46 -0.07 -0.05; Ru(s) 1.45 -0.07 -0.05; Ru(s) 0.00 2.21 0.03; O(l) -1.81 0.16 1.92; O(l) 1.80 0.17 1.91; O(l) -2.60 -3.89 1.21"}}, "notes": ["Where a top lies below the reactants or the products, the barrier is only the rise to the higher of those."], "run_times": ["a search for a fragment's layers with the learned potential PET-MAD (82 atoms): 707 s on 16 vCPUs (AMD EPYC).", "anneals by molecular dynamics, and relaxations with a learned potential, and not DFT (76 atoms): 113 s on one shared H100.", "relaxations with a learned potential, and not DFT (76 atoms): 1 s on one shared H100.", "rev-vdW-DF2 relaxation of a slab in our DFT code, 4 runs (76 atoms): 34 to 38 s each on 16 vCPUs (AMD EPYC).", "rev-vdW-DF2 single point on a slab in our DFT code, with a search for lower electronic states, 3 runs (76 to 78 atoms): 17 to 1,184 s each on 16 vCPUs (AMD EPYC, Intel Xeon).", "a search for a fragment's poses with the learned potential PET-MAD (66 atoms): 97 s on 16 vCPUs (AMD EPYC).", "a search for a step's saddles with the learned potential PET-MAD, 2 runs (66 to 78 atoms): 668 to 1,091 s each on 16 vCPUs (AMD EPYC).", "a search for a fragment's poses among spectators with the learned potential PET-MAD (78 atoms): 242 s on 16 vCPUs (Intel Xeon).", "rev-vdW-DF2 search for a saddle and its ends in our DFT code, with the learned potential PET-MAD choosing the steps (78 atoms): 2,540 s on 16 vCPUs (Intel Xeon).", "r²SCAN+rVV10 single point on a slab in our DFT code, with a search for lower electronic states, 2 runs (76 to 78 atoms): 132 to 140 s each on 16 vCPUs (AMD EPYC).", "optB88-vdW single point on a slab in our DFT code, with a search for lower electronic states, 2 runs (76 to 78 atoms): 44 to 73 s each on 16 vCPUs (AMD EPYC, Intel Xeon).", "RPBE single point on a slab in our DFT code, with a search for lower electronic states, 2 runs (76 to 78 atoms): 33 to 50 s each on 16 vCPUs (AMD EPYC, Intel Xeon).", "rev-vdW-DF2 force constants of an adsorbate by finite differences in our DFT code (78 atoms): 145 s on 16 vCPUs (AMD EPYC)."]}